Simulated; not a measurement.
{"formula": "InSnTe3", "space_group": "C2/m", "property": "phonon spectrum", "method": {"name": "harmonic phonons by finite displacements in r²SCAN+rVV10", "program": "The DFT code for the forces and phonopy 4.13 for the interpolation, with our own scripts for the force constants and sums", "known_error": "In our tests on crystals that r²SCAN makes metals without moments, the entropy at 298 K was typically 2% from the measured one and at worst 13% too low (13 crystals), the highest optical frequency at Γ, without any longitudinal shift, typically 4% and at worst 14% (14), and the zone's boundary wasn't tested."}, "notes": ["The force constants are from frozen waves at 6 distinct wavevectors, on a superlattice that is at least 8 Å across. The softest waves were calculated again with more k-points.", "The electrons are smeared by 0.15 eV, which weakens any anomaly that comes from the Fermi surface.", "The sums over the modes are given whether or not the crystal survives to each temperature, and leave out anharmonicity, thermal expansion and the electrons' part.", "The k-points can move a metal's low modes far: in our tests a denser mesh raised one by half in one metal, and made a large imaginary one real in another.", "An instability that the Fermi surface causes between the calculated wavevectors could be missed, as could a weak one to a uniform strain.", "The Debye temperature is that of a Debye spectrum with the same mean frequency, and can lie far from the usual one, which rests on the sound waves.", "A negative frequency is an imaginary one.", "Wavevectors q are in the reciprocal axes of the conventional cell.", "The values leave out spin–orbit coupling."], "caution": "Some of these results are doubtful; see the notes after them.", "structure": {"cell": {"a": 14.084, "b": 4.138, "c": 12.654, "beta": 118}, "sites": [["In", "4i", 0.1629, 0, 0.3106], ["Sn", "4i", 0.1786, 0, 0.8271], ["Te", "4i", 0.1532, 0, 0.0689], ["Te", "4i", 0.1757, 0, 0.591], ["Te", "4i", 0.5005, 0, 0.2741]], "relaxed_in": "r²SCAN+rVV10", "starting_structure": "a calculated one from the Alexandria database"}, "values": {"has_imaginary_modes": false, "highest_frequency_cm-1": 171, "optical_frequencies_at_gamma_cm-1": [21, 22, 25, 39, 46, 47, 53, 58, 61, 74, 77, 85, 91, 97, 106, 110, 111, 111, 113, 120, 120, 132, 133, 139, 158, 161, 165], "frequencies_at_zone_boundary_cm-1": {"q = (0, 0, 1/2)": [14, 16, 17, 22, 29, 33, 37, 46, 50, 50, 54, 65, 79, 80, 87, 90, 99, 104, 107, 110, 111, 114, 121, 121, 131, 133, 147, 149, 163, 163], "q = (1, 0, 0)": [20, 28, 29, 29, 34, 34, 42, 42, 44, 47, 58, 60, 75, 76, 77, 82, 91, 107, 109, 110, 110, 114, 114, 120, 132, 135, 152, 152, 158, 171], "q = (1, 0, 1/2)": [24, 24, 30, 32, 34, 35, 40, 42, 45, 47, 60, 72, 74, 76, 78, 80, 102, 105, 107, 110, 110, 114, 114, 116, 132, 135, 149, 157, 164, 166], "q = (1/2, 1/2, 0)": [25, 28, 37, 40, 47, 49, 55, 58, 64, 69, 71, 76, 77, 80, 90, 93, 98, 107, 107, 112, 118, 119, 122, 122, 141, 141, 145, 145, 156, 162], "q = (1/2, 1/2, 1/2)": [32, 33, 37, 42, 48, 48, 53, 60, 65, 68, 72, 74, 80, 80, 94, 95, 101, 105, 109, 111, 115, 120, 123, 123, 140, 142, 143, 146, 158, 159]}, "dispersion_cm-1": {"(ζ, 0, 0)": {"ζ = 0": [0, 0, 0, 21, 22, 25, 39, 46, 47, 53, 58, 61, 74, 77, 85, 91, 97, 106, 110, 111, 111, 113, 120, 120, 132, 133, 139, 157, 161, 165], "ζ = 1/2*": [-5, 8, 23, 26, 28, 30, 34, 47, 51, 53, 55, 63, 74, 76, 82, 85, 96, 106, 108, 109, 112, 113, 117, 119, 132, 135, 144, 156, 160, 168], "ζ = 1": [20, 28, 29, 29, 34, 34, 42, 42, 44, 47, 58, 60, 75, 76, 77, 82, 91, 107, 109, 110, 110, 114, 114, 120, 132, 135, 152, 152, 158, 171]}, "(0, ζ, 0)": {"ζ = 0": [0, 0, 0, 21, 22, 25, 39, 46, 47, 53, 58, 61, 74, 77, 85, 91, 97, 106, 110, 111, 111, 113, 120, 120, 132, 133, 139, 157, 161, 165], "ζ = 1/2*": [26, 31, 32, 41, 50, 50, 55, 56, 64, 66, 69, 77, 78, 80, 88, 94, 99, 105, 112, 113, 115, 120, 122, 122, 140, 142, 143, 146, 158, 160], "ζ = 1": [20, 28, 29, 29, 34, 34, 42, 42, 44, 47, 58, 60, 75, 76, 77, 82, 91, 107, 109, 110, 110, 114, 114, 120, 132, 135, 152, 152, 158, 171]}, "(0, 0, ζ)": {"ζ = 0": [0, 0, 0, 21, 22, 25, 39, 46, 47, 53, 58, 61, 74, 77, 85, 91, 97, 106, 110, 111, 111, 113, 120, 120, 132, 133, 139, 157, 161, 165], "ζ = 1/4*": [9, 9, 17, 21, 23, 32, 38, 48, 48, 52, 54, 64, 77, 78, 86, 91, 97, 106, 108, 110, 111, 114, 120, 121, 131, 133, 142, 155, 161, 165], "ζ = 1/2": [14, 16, 17, 22, 29, 33, 37, 46, 50, 50, 54, 65, 79, 80, 87, 90, 99, 104, 107, 110, 111, 114, 121, 121, 131, 133, 147, 149, 163, 163]}}, "density_of_states": {"bin_width_cm-1": 10, "percent_of_modes": [0, 1, 6, 9, 6, 9, 7, 7, 5, 6, 9, 9, 5, 4, 8, 6, 2, 0]}, "mean_frequency_cm-1": 89, "mean_frequency_by_element_cm-1": {"In": 93, "Sn": 95, "Te": 86}, "debye_temperature_of_the_mean_frequency_K": 171, "widest_gap_cm-1": 0, "zero_point_energy_meV_per_atom": 16.6, "vibrational_free_energy_meV_per_atom": {"50 K": 14, "100 K": 5, "200 K": -29, "298 K": -75, "600 K": -260, "1000 K": -567}, "vibrational_entropy_J_per_K_mol_atoms": {"50 K": 11.3, "100 K": 24.1, "200 K": 40.0, "298 K": 49.7, "600 K": 66.9, "1000 K": 79.7}, "isochoric_heat_capacity_J_per_K_mol_atoms": {"50 K": 15.0, "100 K": 21.4, "200 K": 23.9, "298 K": 24.5, "600 K": 24.8, "1000 K": 24.9}, "isochoric_specific_heat_at_298_K_J_per_g_K": 0.199, "mean_on_site_force_constant_N_per_m": {"In": 74, "Sn": 75, "Te": 66}, "rms_displacement_along_one_axis_at_298_K_Å": null, "rms_displacement_along_one_axis_at_0_K_Å": null, "rms_displacement_by_axis_at_298_K_Å": null}, "ground_state": {"method": "r²SCAN+rVV10", "program": "dft", "energy_above_hull_meV_per_atom": 74, "magnetic_order": "none"}, "notes_on_the_results": {"notes": ["No mode is imaginary at the wavevectors that were calculated. Between them the interpolation dips to 8i cm⁻¹ in a few modes, which is probably its own error. Calculated directly at q = (2/5, 0, 0), where it gave 8i, the lowest mode is 12 cm⁻¹.", "The zone's boundary is listed only where a wave doubles the cell. The softest mode there has 64% of its kinetic energy on Te, 19% on In and 17% on Sn, and moves the atoms mostly along a.", "The spectrum has no gap wider than 6 cm⁻¹.", "The displacements are unsettled and may be far off, and the sums at 50 to 200 K are less sure than the rest, since they rest on the longest waves, which the interpolation makes too soft.", "The dispersion's lines are in the reciprocal axes of the conventional cell, and run from Γ up to the wave that doubles the primitive cell. A point with * is interpolated, which is least sure for the lowest branches, and can make a real mode imaginary. On a superlattice under 10 Å across, a low mode with * can be off by half or more, as one was in our test of HfVGe. Here the interpolation may well make the lowest modes too soft.", "The remaining notes are on the crystal's structure and ground state.", "Another structure of this formula, one built by analogy with a form of InSiTe₃, in space group P-31m, lies 9 meV per atom below the crystal."]}, "run_times": {"this_property": ["r²SCAN+rVV10 single point, 115 runs: from 23 s (10 atoms, 216 k-points) to 7.8 min (50 atoms, 60 k-points) on 16 vCPUs, summing to 4.0 h.", "phonopy, phonon spectrum and thermal properties from given force constants (10 atoms): 2 s on 4 vCPUs (AMD EPYC).", "phonopy, phonon density of states from given force constants (10 atoms): 1 s on 4 vCPUs (Intel Xeon).", "phonopy, phonon dispersion from given force constants (10 atoms): 2 s on 4 vCPUs (AMD EPYC).", "Together these used 64 vCPU-hours."]}}